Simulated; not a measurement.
{"material": "amorphous As₄₇Se₅₃", "family": "selector and phase-change alloys", "design": {"base": "As", "second": "Se", "second_percent": 53, "third": null, "third_percent": 0, "fourth": null, "fourth_percent": 0}, "nominal_atomic_percent": {"As": 47.0, "Se": 53.0}, "method": "One cell of this glass, which learned potentials quenched from the melt and DFT then relaxed. One cell's values scatter about the glass's. The melts were cooled under a load, which was chosen to bring six trial glasses near their measured densities. So fast a quench leaves more disorder than a real glass has, and the composition may really crystallise or unmix. VASP then calculated the cells in r²SCAN+rVV10 at one k-point, without spin. A cell counts as relaxed if no force is over 0.15 eV/Å. A learned potential proposes how the ions follow a strain or a field, and directions in which it slides are pinned. That can leave one cell's modulus a fifth too high. The moduli are Voigt's averages, an upper bound. Neighbours are counted within 0.4 Å of the sum of their covalent radii but not across four-membered rings, and their means are over the atoms. The mean bond length averages each kind of bond's median. The formation energy is from the elements' crystals and molecules, whose runs had their own cutoff and k-meshes, with no correction. The electrons' responses are plain r²SCAN's. The spectrum is of independent electrons on a finer mesh, with the empty bands raised by HSE06's shift. Tauc's line is fitted where α is 100,000 to 400,000 per cm. The index is at 1550 nm, from that spectrum alone. The index leaves out the defects' absorption, below the Tauc gap or under 0.25 eV in r²SCAN. A nearly gapless cell's index can be a fifth from the others'.", "check_against_measurements": {"summary": "Against measurements on chalcogenide films and glasses, this method's mean error, and its root-mean-square error in a change, were: density 3% low and 4% (32 cases, and 1 with no value); Young's modulus 14% low and 20% (32 cases); index 7% high and 11% (18 cases); dielectric constant κ 4% high and 24% (8 cases, and 2 with no value); Tauc gap 22% low and 29% (27 cases). Over amorphous materials of all sorts, they were 1% high and 2% for 50 bond lengths, and 1% high and 13% for 53 coordination numbers. Between like materials the Tauc gap did no better than predicting no change. There were too few cases to judge dielectric constant κ. No formation energy or thermal conductivity was compared.", "properties": {"density": {"bar": "met", "least_change_taken_as_resolved": "10%"}, "Young's modulus": {"bar": "missed, with an error in a change of 20%, against a bar of 13% and 44% for predicting no change", "least_change_taken_as_resolved": "22%"}, "refractive index": {"bar": "missed, with an error in a change of 11%, against a bar of 3.5% and 22% for predicting no change", "least_change_taken_as_resolved": "13%"}, "mean bond length": {"bar": "missed, with an error in a change of 2.7% among films, against a bar of 2% and 22% for predicting no change", "least_change_taken_as_resolved": "4%"}, "mean coordination number": {"bar": "missed, with an error in a change of 13% (15% among films), against a bar of 10% and 69% for predicting no change", "least_change_taken_as_resolved": "17%"}}, "failed": {"Tauc gap, between like materials": "an error in a change of 29%, against a bar of 9% and 24% for predicting no change"}}, "atoms_in_the_cell": {"As": 48, "Se": 54}, "density_g_per_cm3": 4.412, "youngs_modulus_gpa": 17.989, "mean_coordination": 2.471, "mean_bond_length_angstrom": 2.437, "formation_energy_ev_per_atom": -0.021, "static_dielectric_constant": 11.426, "refractive_index": 2.896, "tauc_gap_ev": 1.555, "bulk_modulus_gpa": 13.138, "shear_modulus_gpa": 7.072, "electronic_dielectric_constant": 7.931, "hse06_gap_between_levels_at_gamma_ev": 1.633, "failures": [], "structure_from_the_learned_potential": {"cubic_cell_side_angstrom": 14.306, "positions_angstrom": {"As": [[7.714, 12.668, 1.589], [12.24, 2.169, 11.243], [6.392, 5.694, 6.846], [6.942, 6.914, 10.24], [14.187, 14.239, 13.565], [5.274, 12.061, 7.077], [14.28, 6.013, 10.614], [12.592, 2.509, 7.627], [12.953, 1.863, 0.161], [8.869, 12.052, 6.164], [11.598, 6.564, 1.475], [6.02, 3.684, 11.066], [4.374, 6.941, 4.429], [5.608, 2.166, 1.396], [9.535, 9.194, 11.642], [2.752, 12.639, 9.41], [2.362, 3.916, 11.028], [7.103, 9.223, 14.278], [2.003, 8.68, 13.794], [5.466, 0.514, 9.019], [1.142, 7.111, 6.625], [12.248, 9.334, 5.92], [12.1, 5.334, 12.858], [0.551, 13.902, 6.929], [5.697, 5.542, 14.157], [11.408, 0.321, 8.046], [2.28, 2.626, 2.988], [10.872, 12.855, 14.101], [9.719, 11.559, 10.837], [10.021, 2.429, 5.34], [9.068, 9.217, 8.216], [1.479, 10.611, 1.056], [5.388, 13.068, 0.882], [5.491, 10.397, 5.185], [12.248, 9.393, 3.404], [0.95, 7.429, 2.37], [4.773, 10.793, 1.746], [11.084, 4.302, 2.333], [7.868, 3.008, 4.18], [9.874, 6.255, 6.22], [12.063, 11.87, 5.728], [3.442, 5.838, 9.682], [0.974, 0.483, 2.937], [12.233, 6.358, 5.327], [3.557, 1.886, 6.672], [2.226, 11.833, 12.559], [1.876, 0.275, 0.613], [13.089, 12.75, 0.931]], "Se": [[5.936, 1.539, 6.854], [10.459, 0.976, 10.154], [2.035, 2.685, 0.589], [1.711, 7.525, 9.868], [12.613, 4.27, 4.192], [5.415, 4.459, 2.018], [7.839, 1.623, 2.197], [7.193, 10.284, 2.239], [13.091, 1.365, 2.545], [1.447, 6.112, 4.299], [6.835, 6.858, 4.808], [7.032, 12.543, 13.55], [13.971, 2.14, 9.567], [12.793, 7.442, 11.828], [4.135, 3.212, 12.483], [0.311, 9.333, 6.406], [10.907, 10.787, 8.874], [2.779, 13.946, 6.034], [4.799, 6.808, 11.391], [11.062, 4.273, 10.963], [1.016, 11.384, 10.526], [3.077, 7.26, 1.114], [14.206, 1.748, 6.019], [4.093, 11.817, 3.777], [9.315, 0.695, 6.872], [3.817, 8.727, 5.938], [9.529, 4.026, 7.086], [6.893, 1.45, 10.702], [4.076, 10.758, 8.739], [7.444, 11.958, 8.144], [7.274, 12.728, 4.612], [0.002, 12.435, 5.095], [10.745, 0.945, 14.063], [10.315, 7.983, 2.95], [8.992, 4.961, 3.328], [1.126, 5.236, 12.595], [3.753, 13.372, 11.53], [4.146, 5.179, 6.061], [13.587, 10.564, 0.065], [4.335, 1.366, 3.308], [7.168, 9.134, 11.158], [11.769, 12.04, 11.99], [3.766, 9.966, 12.745], [11.134, 11.53, 3.505], [13.537, 5.761, 7.244], [6.123, 7.747, 8.132], [9.439, 9.672, 14.007], [8.971, 9.567, 5.846], [7.16, 7.075, 1.105], [7.412, 4.196, 12.978], [10.338, 7.127, 8.426], [1.369, 9.62, 3.218], [3.377, 1.778, 9.096], [10.096, 6.099, 13.934]]}}, "structure_relaxed_by_dft": {"cubic_cell_side_angstrom": 14.356, "positions_angstrom": {"As": [[7.746, 12.722, 1.611], [12.288, 2.193, 11.141], [6.427, 5.764, 6.902], [6.96, 7.005, 10.37], [0.015, 0.111, 13.517], [5.267, 11.989, 7.133], [14.222, 6.081, 10.603], [12.686, 2.532, 7.437], [13.09, 1.963, 0.155], [8.89, 11.899, 6.279], [11.487, 6.623, 1.471], [6.001, 3.691, 11.151], [4.311, 6.927, 4.495], [5.621, 2.195, 1.371], [9.611, 9.298, 11.729], [2.8, 12.633, 9.462], [2.362, 4.006, 10.925], [7.182, 9.283, 0.013], [1.887, 8.602, 13.891], [5.599, 0.505, 9.088], [1.089, 7.136, 6.686], [12.243, 9.36, 5.915], [12.049, 5.392, 12.963], [0.666, 13.996, 6.828], [5.711, 5.545, 14.302], [11.57, 0.339, 7.957], [2.345, 2.64, 3.101], [11.047, 12.992, 14.018], [9.78, 11.623, 10.822], [10.106, 2.402, 5.225], [8.964, 9.144, 8.264], [1.522, 10.551, 1.103], [5.402, 13.08, 0.942], [5.496, 10.35, 5.236], [12.213, 9.377, 3.396], [0.872, 7.337, 2.47], [4.801, 10.759, 1.808], [11.139, 4.328, 2.348], [7.902, 2.922, 4.147], [9.803, 6.157, 6.166], [12.196, 11.939, 5.743], [3.45, 6.063, 9.756], [1.055, 0.49, 2.892], [12.187, 6.448, 5.364], [3.572, 1.974, 6.897], [2.266, 11.901, 12.648], [1.994, 0.484, 0.559], [13.275, 12.894, 0.79]], "Se": [[5.972, 1.757, 7.012], [10.447, 1.294, 9.864], [2.091, 2.917, 0.719], [1.668, 7.643, 10.001], [12.767, 4.455, 4.123], [5.513, 4.464, 2.127], [7.883, 1.627, 2.1], [7.223, 10.332, 2.284], [13.209, 1.4, 2.524], [1.522, 6.06, 4.416], [6.807, 6.864, 4.844], [7.08, 12.617, 13.654], [14.01, 2.317, 9.44], [12.769, 7.484, 11.892], [4.038, 3.326, 12.505], [0.268, 9.342, 6.379], [10.899, 10.675, 8.886], [2.941, 14.083, 6.036], [4.833, 6.838, 11.552], [11.086, 4.301, 11.047], [1.001, 11.52, 10.629], [2.935, 7.144, 1.148], [0.046, 1.797, 5.911], [4.098, 11.809, 3.833], [9.543, 0.516, 6.621], [3.788, 8.708, 6.037], [9.61, 3.926, 7.05], [6.857, 1.418, 10.896], [3.946, 10.671, 8.695], [7.433, 11.874, 8.256], [7.287, 12.616, 4.726], [0.094, 12.485, 5.043], [10.893, 1.06, 14.038], [10.219, 8.009, 2.993], [9.052, 4.937, 3.389], [0.943, 5.081, 12.525], [4.002, 13.143, 11.547], [4.173, 5.167, 6.159], [13.771, 10.71, 14.251], [4.414, 1.326, 3.284], [7.239, 9.256, 11.25], [11.878, 12.254, 11.86], [3.654, 9.899, 12.828], [11.236, 11.593, 3.545], [13.491, 5.812, 7.249], [6.022, 7.777, 8.277], [9.532, 9.691, 14.134], [8.851, 9.468, 5.902], [7.127, 7.137, 1.189], [7.359, 4.131, 13.113], [10.186, 7.015, 8.401], [1.281, 9.594, 3.244], [3.469, 1.674, 9.314], [9.992, 6.098, 13.989]]}}, "run_times": ["melt and quench on a learned NEP in LAMMPS, and an anneal on PET-MAD-S 1.6, 6 runs (98 to 102 atoms): 699 to 1,343 s each on 4 vCPUs (AMD EPYC, Intel Xeon).", "r²SCAN+rVV10 relaxation in VASP, 6 runs (98 to 102 atoms): 625 to 914 s each on 16 vCPUs (AMD EPYC, Intel Xeon).", "r²SCAN response to a field in VASP, 4 runs (98 to 102 atoms): 1,065 to 1,779 s each on 16 vCPUs (AMD EPYC, Intel Xeon).", "r²SCAN+rVV10 force constants in VASP, 4 runs (98 to 102 atoms): 441 to 704 s each on 16 vCPUs (AMD EPYC).", "r²SCAN+rVV10 elastic constants in VASP, 6 runs (98 to 102 atoms): 592 to 1,325 s each on 16 vCPUs (AMD EPYC, Intel Xeon).", "HSE06 levels in VASP, 4 runs (98 to 102 atoms): 174 to 189 s each on 16 vCPUs (AMD EPYC, Intel Xeon).", "r²SCAN optical spectrum in VASP, 4 runs (98 to 102 atoms): 357 to 457 s each on 16 vCPUs (Intel Xeon)."]}